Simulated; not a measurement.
{"formula": "RbFe2S3", "space_group": "Cmcm", "property": "lattice thermal conductivity", "of": {"temperature_K": 300}, "method": {"name": "the phonons' Boltzmann equation with three-phonon, four-phonon and isotope scattering but none by spins, and wave-like tunnelling between branches, on forces from r²SCAN", "program": "The DFT code, phono3py 4.13 and FourPhonon 1.3, with our own scripts for the force constants", "known_error": "In our test of r²SCAN near 300 K on 44 crystals that are bonded in three dimensions, it lay typically 13% above single crystals' measured values and 50% above polycrystals', and one in ten was off by a factor of 2. None of those was a metal or a magnet, or held hydrogen."}, "notes": ["The conductivity is a mean over directions, for the perfect lattice as it is at 0 K, whether or not that survives to this temperature.", "The force constants were fitted to the forces in 58 randomly displaced supercells, with Born charges found by perturbation theory with PBEsol+U, on the crystal as relaxed in that, with a U of 3.5 eV on Fe.", "The strongest bonds set the cubic forces' share, which says little of a loosely held atom.", "The carriers' medians are weighted by the heat that each mode carries, and that of the free path needn't be the product of the other two. These medians follow whichever modes still carry the heat, so more scattering can raise them.", "The carriers' speed along a direction is only its part that way, and the figures that name no direction are of the mean.", "Branches are counted from the lowest at each wavevector.", "The phonons' mesh has 770 wavevectors, and a listed mode's share of the heat is that of all its equivalent wavevectors together. The modes nearest Γ also stand for the longer waves that the mesh misses, so their shares, and those of the lowest frequencies, depend on the mesh. The four-phonon rates are sampled at random, so the lifetime and share of a mode that is scattered mostly that way can be far off.", "Tunnelling between branches is in the conductivity, and is left out of the shares of the heat and of the medians.", "An element's sites are numbered in the order in which the structure lists them.", "The heat capacity and the diffusivity too are the vibrations' alone.", "Wavevectors q are in the reciprocal axes of the conventional cell.", "The remaining notes are on the crystal's structure and ground state.", "r²SCAN can choose the wrong magnetic order, or give one to a crystal that really has none."], "caution": "The crystal's structure or ground state is in some doubt; see the notes after the results.", "values": {"conductivity_W_per_m_K": 1.6, "conductivity_by_axis_W_per_m_K": {"a": 0.59, "b": 0.4, "c": 3.7}, "isotopically_pure_conductivity_W_per_m_K": 1.6, "conductivity_in_100_nm_grains_W_per_m_K": 1.3, "conductivity_by_axis_within_one_100_nm_grain_W_per_m_K": {"a": 0.47, "b": 0.32, "c": 3.2}, "frequency_below_which_heat_is_carried_in_100_nm_grains_cm-1": {"50%": 82, "90%": 193}, "percent_of_heat_by_the_lowest_three_branches_in_100_nm_grains": 37, "lattice_thermal_diffusivity_mm2_per_s": 1.0, "isochoric_heat_capacity_MJ_per_m3_K": 1.55, "heat_carriers": {"median_free_path_nm": 9.5, "median_speed_km_per_s": 2.1, "median_lifetime_ps": 3.6, "percent_of_heat_capacity_that_carries_half_the_heat": 2.7}, "heat_carriers_along_the_best_direction": {"median_speed_km_per_s": 2.2, "median_lifetime_ps": 3.3, "percent_of_heat_capacity_that_carries_half_the_heat": 2.5}, "heat_carriers_along_the_worst_direction": {"median_speed_km_per_s": 1.1, "median_lifetime_ps": 10, "percent_of_heat_capacity_that_carries_half_the_heat": 0.25}, "frequency_below_which_heat_is_carried_cm-1": {"50%": 73, "90%": 189}, "percent_of_heat_by_frequency_cm-1": {"0 to 25": 13, "25 to 50": 30, "50 to 75": 8, "75 to 100": 10, "100 to 125": 5, "125 to 150": 12, "150 to 175": 6, "175 to 200": 9, "200 to 225": 2, "over 225": 5}, "percent_of_heat_by_branch": {"1": 11, "2": 13, "3": 19, "4": 2, "5": 1, "6": 0, "7 to 36": 53}, "modes_that_carry_the_most_heat": [{"branch": 3, "at": "q = (0, 1/5, 1/11)", "equivalent_wavevectors": 4, "frequency_cm-1": 28, "speed_km_per_s": 4.2, "lifetime_ps": 19, "percent_of_heat": 2.9}, {"branch": 3, "at": "q = (0, 0, 1/11)", "equivalent_wavevectors": 2, "frequency_cm-1": 26, "speed_km_per_s": 4.5, "lifetime_ps": 28, "percent_of_heat": 2.9}, {"branch": 3, "at": "q = (1/7, 1/5, 1/11)", "equivalent_wavevectors": 8, "frequency_cm-1": 32, "speed_km_per_s": 3.9, "lifetime_ps": 9.1, "percent_of_heat": 2.1}, {"branch": 3, "at": "q = (1/7, 0, 0)", "equivalent_wavevectors": 2, "frequency_cm-1": 16, "speed_km_per_s": 3.0, "lifetime_ps": 44, "percent_of_heat": 1.8}, {"branch": 3, "at": "q = (1/7, 0, 1/11)", "equivalent_wavevectors": 4, "frequency_cm-1": 30, "speed_km_per_s": 4.2, "lifetime_ps": 12, "percent_of_heat": 1.7}, {"branch": 3, "at": "q = (0, 1/5, 0)", "equivalent_wavevectors": 2, "frequency_cm-1": 14, "speed_km_per_s": 2.4, "lifetime_ps": 34, "percent_of_heat": 1.1}, {"branch": 2, "at": "q = (1/7, 0, 1/11)", "equivalent_wavevectors": 4, "frequency_cm-1": 17, "speed_km_per_s": 2.1, "lifetime_ps": 26, "percent_of_heat": 1.0}, {"branch": 2, "at": "q = (1/7, 1/5, 1/11)", "equivalent_wavevectors": 8, "frequency_cm-1": 20, "speed_km_per_s": 2.0, "lifetime_ps": 14, "percent_of_heat": 0.8}], "heat_capacity_weighted_anharmonic_linewidth_percent_of_frequency": 2.9, "cubic_forces_at_classical_thermal_displacements_percent_of_harmonic": 21, "four_phonon_percent_of_heat_carrying_phonons_scattering": 20, "tunnelling_percent_of_conductivity": 9}, "structure": {"cell": {"a": 9.218, "b": 11.472, "c": 5.496}, "sites": [["Rb", "4c", 0, 0.1707, 0.25], ["Fe", "8e", 0.3553, 0, 0], ["S", "4c", 0, 0.6134, 0.25], ["S", "8g", 0.2257, 0.8911, 0.25]], "relaxed_in": "r²SCAN", "starting_structure": "a measured one from the Crystallography Open Database"}, "ground_state": {"method": "r²SCAN", "program": "dft", "energy_above_hull_meV_per_atom": 0, "magnetic_order": "antiferromagnetic"}, "notes_on_the_results": {"notes": ["The forces are those of the antiferromagnetic state that was calculated, at 0 K. Its spins then have less symmetry than the crystal, so the fit averages the force constants over their domains, and misses the harmonic forces by 0.4%. Heat that the spins carry is left out, and so is their scattering of phonons. That scattering would lower the lattice's part, above all where the spins are disordered. In our test at 300 K, MnF₂, MnO and MnTe, and NiO and Fe₂O₃ with a U, came out at 0.7 to 1.4 times their measured conductivities, but Cr₂O₃ at 3.4 times.", "The conductivity would be 28% higher without four-phonon scattering, and 3% lower in the relaxation-time approximation.", "Our own correction for the longest sound waves, which phono3py's mesh samples poorly, gives 6% of the conductivity.", "The grains' walls are taken to scatter every phonon. The conductivity in grains includes 0.15 W/(m K) of tunnelling, which was calculated again with the walls' scattering added to the modes' widths. The values by axis within one grain include tunnelling.", "Tunnelling isn't calculated again for the mean values without four-phonon scattering and with one isotope of each element, but is held at 0.15 W/(m K).", "By the fitted force constants, the lowest optical mode at Γ is 36 cm⁻¹, with 55% of its kinetic energy on S (49% on S2), 25% on Fe and 20% on Rb; and the lowest mode of the waves that double the cell, at q = (1/2, 1/2, 0), is 25 cm⁻¹, with 42% of its kinetic energy on Fe, 34% on S (22% on S2 and 12% on S1) and 24% on Rb. Under 40 cm⁻¹ the fit can be off by tens of cm⁻¹, and can hide a weak instability. A mode can be low because its atoms are heavy, so these shares needn't show which atom is held most loosely.", "A separate calculation of its harmonic spectrum, by frozen waves, found no imaginary mode at its own wavevectors.", "The remaining notes are on the crystal's structure and ground state.", "Without a U, the gap in r²SCAN of a compound with moments on an open d shell can be several times too narrow."]}, "run_times": {"this_property": ["Drawing of randomly displaced supercells: 2 s on 4 vCPUs (AMD EPYC).", "r²SCAN single point, 62 runs (spin-polarised): from 23 s (72 atoms, 4 k-points) to 2.2 min (120 atoms, 8 k-points) on 16 vCPUs, summing to 54 min.", "PBEsol+U single point (24 atoms, 18 k-points, spin-polarised): 25 s on 4 vCPUs (AMD EPYC).", "PBEsol+U single point (24 atoms, 64 k-points, spin-polarised): 16 s on 16 vCPUs (AMD EPYC).", "PBEsol+U relaxation (24 atoms, 18 k-points, spin-polarised, 6 steps): 13 s on 16 vCPUs (AMD EPYC).", "PBEsol+U single point with band energies, 3 runs (24 atoms, 64 k-points, spin-polarised): from 20 s (bands at 30 k-points) to 44 s (bands at 57 k-points) on 16 vCPUs (AMD EPYC), summing to 88 s.", "PBEsol+U DFPT permittivity and Born charges with their ground state (24 atoms, 48 k-points, further k-points of its own for the field's response, spin-polarised): 2.0 min on 16 vCPUs (AMD EPYC).", "phono3py and FourPhonon, phonon Boltzmann transport with three-phonon scattering and randomly sampled four-phonon processes, after a fit of force constants to given forces (12 atoms, 770 three-phonon q-points): 3.8 min on 16 vCPUs (AMD EPYC).", "Together these used 17 vCPU-hours."]}}